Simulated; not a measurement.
{"formula": "LiGdF4", "space_group": "I4_1/a", "property": "relaxed structure and ground state", "method": {"name": "BEEF-vdW", "program": "VASP 6.6.1", "in_general": "The crystal is relaxed with density functional theory in VASP, a plane-wave PAW code, using BEEF-vdW, a nonlocal van der Waals functional that was trained on molecules, solids and surfaces, with spin. DFT starts from a learned potential's guess (PET-MAD or PET-OMat) where that lies near the starting structure, and from the starting structure too where the guess goes far. A few collinear magnetic orders are tried wherever a moment survives, and the relaxation keeps the starting symmetry unless such an order lowers it. All this is at 0 K, for perfectly ordered crystals, without zero-point energy, spin–orbit coupling or a Hubbard U. VASP gives the energies, forces and stresses, and our own optimiser moves the atoms and the cell, with the stress corrected for the finite cutoff."}, "caution": "Some of these results are doubtful; see the notes after them.", "values": {"volume_Å3_per_atom": 13.14, "density_g_per_cm3": 5.06, "formation_energy_eV_per_atom": -3.857, "band_gap_eV": 4.56, "least_direct_gap_eV": 4.56, "magnetic_order": "antiferromagnetic", "net_spin_moment_μB_per_formula_unit": 0.0, "largest_atomic_spin_moment_μB": 6.86}, "structure": {"origin_choice": 2, "cell": {"a": 5.311, "c": 11.178}, "sites": [["Li", "4a", 0, 0.25, 0.125], ["Gd", "4b", 0, 0.25, 0.625], ["F", "16f", 0.1617, 0.0295, 0.7951]], "relaxed_in": "BEEF-vdW", "starting_structure": "a calculated one, made by putting other elements into a structure from the Materials Project or the Crystallography Open Database and relaxing it with the learned potential PET-OMat", "before_relaxation": {"space_group": "I4_1/a", "origin_choice": 2, "cell": {"a": 5.285, "c": 11.048}, "sites": [["Li", "4a", 0, 0.25, 0.125], ["Gd", "4b", 0, 0.25, 0.625], ["F", "16f", 0.1624, 0.0298, 0.7948]]}}, "notes_on_the_results": {"notes": ["Relaxed LiGdF₄: space group I4_1/a, 12 atoms in the primitive cell, 13.14 Å³ per atom, 5.06 g/cm³", "Neighbours: Li has 4 F at 1.93 Å [LiF₄ tetrahedron, angles 102 to 125°]. Gd has 8 F (4 at 2.32 and 4 at 2.39 Å) [GdF₈ triangular dodecahedron]. F has 1 Li at 1.93 Å and 2 Gd at 2.32 and 2.39 Å. The shortest Li–Gd distance is 3.76 Å, Li–Li 3.85 Å and Gd–Gd 3.85 Å.", "Formation energy: −3.857 eV per atom, from bcc Li (space group Im-3m), hcp Gd (space group P6_3/mmc, antiferromagnetic in BEEF-vdW, unlike the real metal) and F₂ molecules.", "Magnetism: undecided, since the lowest states are too close to rank with confidence. One has a net moment of 7.0 μB per formula unit, and the results here are for another, which is antiferromagnetic, with no net moment. Spins are opposed in all of the Gd–Gd pairs at 3.85 Å and in none at 5.31 Å. The spins form alternating (001) layers, 2.8 Å apart. The moments within atomic spheres, whose radii are about 0.4 of each atom's shortest bond and so grow with it, are Gd ±6.86 μB.", "No state is clearly lower than this one, of those found from six collinear starts. On the structure relaxed from parallel spins, rougher runs with fewer k-points give the states these energies in meV per Gd, by the share of Gd–Gd pairs that are opposed: 3/4 at 3.85 Å and half at 5.31 Å, −0.9; 1/4 at 3.85 Å and half at 5.31 Å, −0.8; this order (all at 3.85 Å and none at 5.31 Å), −0.3; half at 3.85 Å and none at 5.31 Å, 0.0; parallel, 0. With the full k-points, and relaxed only where that promised a gain, this state lies 0.3 meV per Gd below parallel spins. This order promised next to none, so its structure is the one to which the parallel start relaxed. The gap depends on the order: in BEEF-vdW and on the same k-points, the other state, with a net moment of 7.0 μB per formula unit, has a gap that is 0.07 eV narrower. The list leaves out further states, from +1.7 up.", "Band gap (BEEF-vdW): 4.56 eV, direct, at a point near k = (0.17, 0.11, 1). The conduction bands are as low at Γ, to within 0.01 eV. Here k is in the reciprocal axes of the conventional cell."]}, "run_times": {"this_calculation": ["VASP, BEEF-vdW single point, 6 runs (12 atoms, spin-polarised): from 45 s (32 k-points, light settings) to 3.8 min (128 k-points) on 16 vCPUs, summing to 13 min.", "VASP, BEEF-vdW single point, 5 runs (24 atoms, spin-polarised): from 2.4 min (16 k-points, light settings) to 11 min (64 k-points) on 32 vCPUs, summing to 27 min.", "The learned potential PET-OMat, finite-difference Hessian to precondition DFT's relaxation (12 atoms): 8 s on 4 vCPUs (AMD EPYC).", "VASP, BEEF-vdW relaxation (12 atoms, 32 k-points, spin-polarised, 3 steps): 3.2 min on 16 vCPUs (AMD EPYC).", "VASP, BEEF-vdW single point with band energies (12 atoms, 128 k-points, bands at 107 k-points, spin-polarised): 6.1 min on 16 vCPUs (Intel Xeon).", "Together these used 20 vCPU-hours."]}}